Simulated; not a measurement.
{"formula": "Eu2Os3B5", "space_group": "C2", "property": "surface energy and work function", "of": {"face": "(1 0 0)", "termination": "Eu, with B at 0.17 Å beneath it as cut"}, "method": {"name": "r²SCAN on a slab", "program": "dft", "known_error": "In our r²SCAN tests on four faces of Fe and Ni, work functions were 0.25 to 1.0 eV too low, and Fe's mean surface energy matched measurement; other magnets' are untested."}, "notes": ["The slab was started in the crystal's magnetic order, and no other was tried at the face.", "The surface stress is rough: in our test on one face of a metal, it went from 0.8 to 1.9 N/m with the mesh and the thickness.", "The moments are sizes, for each element's outermost atoms, however deep those lie. Each is within a sphere whose radius is about 0.4 of its atom's shortest bond, so a change in that bond at the face changes the value by that alone.", "The slab is bare and stoichiometric. A learned potential (PET-OMat) chose its cut and starting positions, from which r²SCAN relaxed it. A reconstruction may have been missed, and no other thickness was tried.", "The values leave out spin–orbit coupling.", "The remaining notes are on the crystal's structure and ground state.", "r²SCAN puts Eu's filled 4f levels too high, which narrows the gap of a compound of divalent Eu or closes it, and its volume can be 5% too small. It also binds trivalent Eu too weakly, by about 0.6 eV for each Eu atom beyond its usual error, in our test against measurement.", "r²SCAN can choose the wrong magnetic order in a metal."], "structure": {"cell": {"a": 10.685, "b": 4.059, "c": 8.054, "beta": 125.23}, "sites": [["Eu", "4c", 0.165, 0, 0.7648], ["Os", "2a", 0, 0.2157, 0], ["Os", "4c", 0.1326, 0.4848, 0.4042], ["B", "2b", 0, 0.4946, 0.5], ["B", "4c", 0.0259, 0.7223, 0.12], ["B", "4c", 0.1456, 0.0011, 0.3129]], "relaxed_in": "r²SCAN", "starting_structure": "a measured one from the Crystallography Open Database", "slab": {"atoms": 60, "thickness_A": 13.1, "surface_cell": {"a": 4.06, "b": 16.11, "gamma": 90.0}}}, "values": {"surface_energy_J_per_m2": 1.5, "work_function_eV": 3.04, "tensile_surface_stress_averaged_over_directions_N_per_m": 0.5, "outer_atoms_move_out_from_slab_middle_A": {"Eu": 0.03}, "moment_within_spheres_of_topmost_atoms_μB": {"Eu": 6.72}, "their_moment_within_spheres_in_the_crystal_μB": {"Eu": 6.61}}, "ground_state": {"method": "r²SCAN", "program": "dft", "energy_above_hull_meV_per_atom": 0, "magnetic_order": "antiferromagnetic"}, "notes_on_the_results": {"notes": ["The cut breaks 24.5 Eu–B (3.01 to 3.34 Å), 12.2 Eu–Os (3.15 Å), 6.1 Eu–Eu (3.72 Å), 6.1 Os–B (2.14 Å) and 6.1 Os–Os (2.89 Å) bonds per nm², for the two new faces together.", "The remaining notes are on the crystal's structure and ground state.", "Spin–orbit coupling takes the ground state's density of states at the Fermi level from 0.57 to 0.70 per eV per atom."]}, "run_times": {"this_property": ["The learned potential PET-OMat, first guess at the structure, which DFT may not use (20 atoms): 10 s on 4 vCPUs (AMD EPYC).", "The learned potential PET-OMat, screening and relaxations of candidate slabs, 4 runs: from 48 s (at most 96 atoms, 1 face) to 4.0 min (at most 96 atoms, 12 faces) on 16 vCPUs, summing to 8.5 min.", "r²SCAN relaxation in a fixed cell, 5 runs (spin-polarised, cell with vacuum): from 72 s (20 atoms, 63 k-points, 7 steps) to 12 min (80 atoms, 15 k-points, 9 steps) on 16 vCPUs, summing to 22 min.", "r²SCAN single point, 10 runs (spin-polarised): from 1.9 min (40 atoms, 70 k-points, cell with vacuum) to 9.4 min (80 atoms, 35 k-points, cell with vacuum) on 16 vCPUs, summing to 41 min.", "Together these used 19 vCPU-hours.", "These runs were for 5 cuts of its faces together."]}}